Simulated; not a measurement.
{"formula": "Ba4AuIn3", "space_group": "P4/mmm", "property": "magnetic ground state among collinear orders", "method": {"name": "r²SCAN", "program": "dft", "known_error": "On metals with no moment on V to Ni or in an f shell in our tests, it told rightly whether a magnet has a net moment or is an antiferromagnet in 4 of 7, gave moments to 7 of 18 that have no magnetic order, and made weak magnets' moments several times too large. Its competing phases and elements may have used any of our builds. Put on one zero, their energies agreed within 0.13 meV per atom in nine of ten, but about one magnetic run in fifty ended in another state."}, "notes": ["The moments are spins alone, and a site's is that within a sphere whose radius is about 0.4 of its atom's shortest bond.", "A label such as In1 counts that element's sites, in the structure's order.", "The values with spin–orbit coupling rest on a further run, with no atom moved and the spins started along c. All the others leave it out."], "caution": "Some of these results are doubtful; see the notes after them.", "values": {"magnetic_order": "antiferromagnetic", "kind_of_order_is_decided_in_this_method": false, "net_moment_μB_per_formula_unit": 0.0, "site_moments_μB": {"In1": [0.25, -0.25], "In2": [0.24, -0.24]}, "with_spin_orbit": {"sizes_of_spin_moments_μB": {"In": 0.27}}, "without_it_on_the_same_k_points": {"sizes_of_spin_moments_μB": {"In": 0.28}}, "list_of_orders": [{"order": "the ground state's order (spins opposed in all of the In1–In1 pairs at 4.17 Å and none of the In2–In2 pairs at 8.37 Å)", "energy_meV_per_magnetic_atom": -4.6}, {"order": "spins opposed in all of the In1–In1 pairs at 4.17 Å and all of the In2–In2 pairs at 8.37 Å", "energy_meV_per_magnetic_atom": -3.3}, {"order": "no moments", "energy_meV_per_magnetic_atom": 0}]}, "structure": {"cell": {"a": 4.166, "c": 17.037}, "sites": [["Ba", "2g", 0, 0, 0.1145], ["Ba", "2g", 0, 0, 0.3722], ["Au", "1c", 0.5, 0.5, 0], ["In", "1d", 0.5, 0.5, 0.5], ["In", "2h", 0.5, 0.5, 0.2454]], "relaxed_in": "r²SCAN", "starting_structure": "a calculated one from the Alexandria database"}, "ground_state": {"method": "r²SCAN", "program": "dft", "energy_above_hull_meV_per_atom": 62}, "notes_on_the_results": {"notes": ["By their coarse meshes of k-points, the list's energies can be several meV off.", "The magnetic order is undecided, since the lowest states are too close to rank with confidence. The values are for one of them. Spins are opposed in all of the In1–In1 pairs at 4.17 Å and in all of the In2–In2 pairs at 4.17 Å. Only some starts reach its moments, and DFT often gives such a metal moments that the real one lacks, so this one's may not be real.", "This is the lowest state found from 13 collinear starts. The list's distances and energies, per In, are from rougher runs with fewer k-points, on the structure relaxed from parallel spins. With the two compared states relaxed and with the full k-points, this state lies 2.2 meV per In below the state without moments."]}}